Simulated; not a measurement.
{"formula": "Ca2CoPt3Ge4", "space_group": "P-4m2", "property": "magnetic ground state among collinear orders", "method": {"name": "r²SCAN", "program": "dft", "known_error": "On metals of V to Ni other than oxides and halides in our tests, it told rightly whether a magnet has a net moment or is an antiferromagnet in 82 of 96, made strong magnets' net moments 14% too large on average, and gave moments to 13 of 22 that have no magnetic order. Its competing phases and elements may have used any of our builds. Put on one zero, their energies agreed within 0.13 meV per atom in nine of ten, but about one magnetic run in fifty ended in another state."}, "notes": ["The moments are spins alone, and a site's is that within a sphere whose radius is about 0.4 of its atom's shortest bond.", "The values with spin–orbit coupling rest on a further run, with no atom moved and the spins started along c. All the others leave it out.", "r²SCAN puts the magnetic metals Cr, Fe and Co too low in energy beside many of their compounds, so one that has been made can seem unstable, most of all where that element is among its competing phases.", "Plain r²SCAN's moments in the antiferromagnetic metals that we tested were about right where the measured ones are large, but 1 to 2 μB too high where those are about 2 μB or less. Plain r²SCAN also gives moments, small or large, to many metals that have no magnetic order."], "caution": "Some of these results are doubtful; see the notes after them.", "values": {"magnetic_order": "antiferromagnetic", "kind_of_order_is_decided_in_this_method": true, "net_moment_μB_per_formula_unit": 0.0, "site_moments_μB": {"Co": [1.44, -1.44]}, "with_spin_orbit": {"sizes_of_spin_moments_μB": {"Co": 1.43}}, "without_it_on_the_same_k_points": {"sizes_of_spin_moments_μB": {"Co": 1.43}}, "list_of_orders": [{"order": "the ground state's order (spins opposed in all of the Co–Co pairs at 4.23 Å and half at 10.18 Å)", "energy_meV_per_magnetic_atom": -53}, {"order": "spins opposed in all of the Co–Co pairs at 4.23 Å and none at 10.18 Å", "energy_meV_per_magnetic_atom": -43}, {"order": "spins opposed in all of the Co–Co pairs at 4.23 Å and all at 10.18 Å", "energy_meV_per_magnetic_atom": -43}, {"order": "spins opposed in none of the Co–Co pairs at 4.23 Å and all at 10.18 Å", "energy_meV_per_magnetic_atom": -4.8}, {"order": "parallel spins", "energy_meV_per_magnetic_atom": 0}]}, "structure": {"cell": {"a": 4.223, "c": 10.233}, "sites": [["Ca", "2g", 0, 0.5, 0.2451], ["Co", "1a", 0, 0, 0], ["Pt", "1b", 0.5, 0.5, 0], ["Pt", "2g", 0, 0.5, 0.6321], ["Ge", "1c", 0.5, 0.5, 0.5], ["Ge", "1d", 0, 0, 0.5], ["Ge", "2g", 0, 0.5, 0.8759]], "relaxed_in": "r²SCAN", "starting_structure": "a calculated one from the Alexandria database"}, "ground_state": {"method": "r²SCAN", "program": "dft", "energy_above_hull_meV_per_atom": 13}, "notes_on_the_results": {"notes": ["By their coarse meshes of k-points, the list's energies can be several meV off.", "Spins are opposed in all of the Co–Co pairs at 4.22 Å and in none at 5.97 Å.", "This is the lowest state found from eight collinear starts. The list's distances and energies, per Co, are from rougher runs with fewer k-points, on the structure relaxed from parallel spins. With the two compared states relaxed and with the full k-points, this state lies 48 meV per Co below parallel spins. The list leaves out further states, from +51 up."]}}